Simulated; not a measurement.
{"formula": "Sr3VO6", "space_group": "Cmc2_1", "property": "spontaneous polarisation and its reversal", "method": {"name": "r²SCAN, with a search for a non-polar structure from which the Berry phase could be followed, at 0 K", "program": "The DFT code, with our own scripts for that search", "known_error": "The error of these figures isn't known, since our tests against measurement counted no such run."}, "notes": ["The remaining notes are on the crystal's structure and ground state.", "Where the moments lie on non-metals, the gap in r²SCAN can be far narrower than a hybrid functional's.", "r²SCAN can choose the wrong magnetic order, or give one to a crystal that really has none."], "caution": "Some of these results are doubtful; see the notes after them.", "values": {"spontaneous_polarisation_μC_per_cm2": null, "switching_barrier_upper_bound_meV_per_atom": null, "polar_well_depth_upper_bound_meV_per_atom": null, "ideal_switching_field_upper_bound_MV_per_cm": null}, "structure": {"cell": {"a": 9.893, "b": 12.388, "c": 5.439}, "sites": [["Sr", "4a", 0, 0.1039, 0], ["Sr", "8b", 0.1938, 0.3912, 0.0339], ["V", "4a", 0, 0.3047, 0.5765], ["O", "4a", 0, 0.2939, 0.2601], ["O", "4a", 0, 0.4353, 0.6798], ["O", "8b", 0.1382, 0.2445, 0.7071], ["O", "8b", 0.1626, 0.0091, 0.2682]], "relaxed_in": "r²SCAN", "starting_structure": "a calculated one from the Alexandria database"}, "ground_state": {"method": "r²SCAN", "program": "dft", "energy_above_hull_meV_per_atom": 79, "magnetic_order": "antiferromagnetic"}, "notes_on_the_results": {"notes": ["No polarisation or barrier is given. The reference is a non-polar structure halfway to the reversed crystal, but the electrons' state and its Berry phase couldn't be followed smoothly to it. Each atom is taken straight to a nearby place of its kind in the reversed copy, so routes on which a group turns far, and most on which layers slide, aren't tried.", "Relaxed with its symmetry held, the reference has space group C2/m, and came out 117 meV per atom above the crystal.", "With its own axes and origin, it has a = 13.572 Å, b = 10.499 Å, c = 4.823 Å and beta = 90.96°, with Sr at 4i (0.1305, 0, 0.2387), Sr at 8j (0.1053, 0.2998, 0.7843), V at 4i (0.2935, 0, 0.7558), O at 4i (0.302, 0, 0.4007), O at 4i (0.4071, 0, 0.8997), O at 8j (0.0582, 0.2075, 0.308) and O at 8j (0.226, 0.1276, 0.8652).", "The calculations for this reference didn't settle, so no depth is given for the polar well.", "The search went on to far references, which take a large shear, or a shift of over 1.2 Å for some atom or 0.56 Å as a root mean square, but any that DFT was given couldn't be relaxed, or changed too far as it relaxed.", "The remaining notes are on the crystal's structure and ground state.", "In its magnetic order, a distortion strains the crystal by up to 0.4% and shifts atoms by up to 0.08 Å, which is averaged out in the structure that is given."]}, "run_times": {"this_property": ["r²SCAN relaxation, 6 runs (40 atoms, spin-polarised): from 16 s (16 k-points, 2 steps) to 3.4 min (3×3×3 k-mesh, 35 steps) on 16 vCPUs (AMD EPYC), summing to 6.7 min.", "r²SCAN single point, 3 runs (40 atoms, spin-polarised): from 36 s (60 k-points) to 93 s (175 k-points) on 16 vCPUs (AMD EPYC), summing to 2.8 min.", "r²SCAN single point with band energies, 2 runs (40 atoms, 60 k-points, spin-polarised): 50 s (bands at 31 k-points) and 65 s (bands at 59 k-points) on 16 vCPUs (AMD EPYC).", "r²SCAN single point with Berry-phase polarisation, 14 runs (40 atoms, 3×3×3 k-mesh, spin-polarised): 3.2 to 4.8 min each on 16 vCPUs (AMD EPYC), summing to 56 min.", "The learned potential PET-OMat, screening of polarisation-switching paths (40 atoms, 2 paths): 31 s on 4 vCPUs (AMD EPYC).", "Together these used 18 vCPU-hours."]}}